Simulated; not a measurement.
{"formula": "Ca2ZnP", "space_group": "Amm2", "property": "optical response and colour of a metal", "method": {"name": "r²SCAN", "program": "dft", "known_error": "In our tests on 21 metals, its reflectance near 633 nm missed the measured one by 4 percentage points in the median, but by 19 to 28 in copper, TiN and AuAl₂, and in an earlier test by 38 in VN."}, "notes": ["The spectrum is that of independent particles, without local fields or spin–orbit coupling. The free electrons' damping isn't calculated, but taken as 0.1 eV. The transitions between bands are smeared by 0.1 eV, and their lifetimes, which would smooth peaks and dips, are left out.", "A reflectance is a flat surface's at normal incidence, and the colour is that of its mirror reflection in daylight. They and ε are means over polarisations. The film is free-standing and has that mean ε, and the sunlight is AM1.5G. The sphere is far smaller than the wavelength, and a value for a range is a mean over photon energy.", "The lowest plasmon is taken as the first energy at which ε₁ rises through zero with an ε₂ under 2, or under 5 if that zero is sharp. The strongest peak of energy loss can lie far higher. Over 8 eV ε₁ often grazes zero, so the plasmon can be many eV wide, and another zero could have counted. Its energy hasn't been tested against measurement."], "caution": "Some of these results are doubtful; see the notes after them.", "values": {"unscreened_plasma_energy_of_free_electrons_eV": 2.64, "least_unscreened_plasma_energy_over_polarisations_eV": 0.84, "polarisation_of_plasmon_and_onset": "along b", "lowest_plasmon_eV": 13.45, "interband_onset_eV": null, "reflectance_percent": {"450 nm": 37, "550 nm": 42, "633 nm": 34, "650 nm": 34}, "permittivity_at_633_nm": {"ε1": 13, "ε2": 8.7}, "interband_ε2": {"0.5 eV": 2.6, "0.75 eV": 2.2, "1 eV": 2.6, "1.25 eV": 3.7, "1.5 eV": 4.4, "2 eV": 9.2, "3 eV": 7.7, "5 eV": 6.2}, "colour_CIELAB": {"L*": 70, "a*": -8, "b*": 3, "C*": 8}, "sunlight_absorbed_by_an_opaque_piece_percent": 60, "daylight_through_a_10_nm_film_percent": 30, "width_of_hyperbolic_range_eV": 1.03, "absorption_of_a_small_sphere_in_water_um2_per_um3": {"400 to 700 nm": 14, "700 to 1350 nm": 8.9}, "mean_interband_ε2_from_800_to_2500_nm": 3.0}, "structure": {"cell": {"a": 4.058, "b": 4.25, "c": 10.843}, "sites": [["Ca", "2a", 0, 0, 0], ["Ca", "2b", 0.5, 0, 0.2788], ["Zn", "2a", 0, 0, 0.708], ["P", "2b", 0.5, 0, 0.5633]], "relaxed_in": "r²SCAN", "starting_structure": "a calculated one from the Alexandria database"}, "ground_state": {"method": "r²SCAN", "program": "dft", "energy_above_hull_meV_per_atom": 108, "magnetic_order": "none"}, "notes_on_the_results": {"notes": ["The free electrons' plasma energy is 2.64 eV (0.8 along a, 4.4 along b and 0.9 along c). The plasmon is given for light polarised along b, where the crystal conducts best. That polarisation's ε₁ first rises through zero at 1.45 eV, but with an ε₂ of 2.1 that is too damped to count as a plasmon. With such a loss a zero counts only if its width is under a fifth of its energy, and this one's width is 0.29 eV, which depends on the assumed damping. The lowest zero that is sharp, or has little loss, is the plasmon at 13.45 eV.", "Up to 8 eV, the mean ε₂ of the transitions between bands has local peaks of 17 at 2.3 eV and 11 at 4.0 eV. For light polarised along b, the ε₂ of the transitions between bands is already over 1 at 0.3 eV, the lowest energy that is looked at, so no onset is given. But it falls under 1 higher up. Counting only energies below 5 eV, it stays there longest from 0.60 eV, and that stretch ends at 1.30 eV. A clear window, in which it stays under 1 just above the plasmon, is looked for only where the plasmon lies under 5 eV.", "At 633 nm, by axis, ε is 21 + 13i along a, 4.3 + 3.1i along b and 14 + 10i along c. Depending on the polarisation, it reflects 45% along a, 18% along b and 40% along c, a contrast of 27 points.", "Between 0.5 and 5 eV, a small sphere of it in water absorbs with its most prominent peak at 1.26 eV, where its cross-section for each volume is 26 μm² per μm³ and ε is −3.4 + 1.9i for the polarisation that absorbs most. By 5 eV that cross-section has risen further, to 64. The sphere's plasmon needs ε₁ near −3.5 and a small ε₂.", "From 0.3 eV, the lowest energy that is looked at, to 1.33 eV the crystal is hyperbolic: ε₁ is negative for one polarisation and positive for another, and in both larger in size than ε₂. The loss matters least at 0.63 eV, where ε is 12 + 3.7i along a, −40 + 8.5i along b and 13 + 2.8i along c. Its upper end is set by the negative ε₁, and just beyond it ε is −1.8 + 1.9i along b.", "Its free electrons move almost only along one direction. Such a metal often opens a gap by a Peierls distortion, which needs a larger cell or less symmetry than the relaxation allows."]}, "run_times": {"this_property": ["r²SCAN single point with independent-particle optics (4 atoms, 720 k-points, 360-point k-mesh for the optics, 56 bands, k·p interpolation between the k-points): 50 s on 4 vCPUs (Intel Xeon)."]}}